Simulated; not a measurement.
{"film": "amorphous GeS₂", "gas": "NH₃", "method": "Plane-wave PAW DFT in VASP 6.6.1, at Γ, in fixed periodic cells with one neutral molecule or atom of the gas. The learned potential PET-MAD-S 1.6, with D3, proposed the sites and paths, and chose the optimiser's steps. Any structure here was then relaxed on r²SCAN+rVV10's own forces, with a cutoff of 400 eV and VASP's standard PAW datasets for most non-metals. Those settings also gave the vibrations, and leave multiple bonds such as N₂'s about 1% too long. Energies are single points at those structures, with more accurate datasets and a cutoff of 600 eV, in r²SCAN+rVV10, rev-vdW-DF2, PBE0-D3(BJ) and r²SCAN. The last lacks long-range dispersion, and any of them may prefer another site or path than the first's. Spin is assumed to be absent. Energies have no zero-point or thermal term, unless they say so.", "cells": "The film is modelled by 6 periodic cells, with no surface, which were chosen from 10 for a low energy and a wide gap. First a learned NEP potential quenched them from the melt at a median of about 0.5 K/ps under 0.3 GPa, and the learned PET-MAD-S 1.6 annealed those. r²SCAN, in an earlier build of our DFT code, then aged each by keeping whichever of over 100 local disturbances lowered it, and r²SCAN+rVV10 relaxed it to zero stress. This case tried 5 of them, with their atoms relaxed again in VASP.", "check_against_measurements": "This case has no verdict of its own. r²SCAN+rVV10's medians, with zero-point energy, were compared with measurements by marks that were set beforehand. Plain, melt-quenched amorphous SiO₂ passes, against silica glass. For He, Ne, H₂, O₂, Ar and N₂ the barriers to diffusion are off by 0.11 eV (14%) on average, and the permeabilities, at 200 to 1,000 °C, by a factor of 5. With Kr too, the permeabilities' activation energies are off by 0.16 eV (19%). Ar's barriers are too high, and O₂'s and N₂'s too low. SiO₂ of ordinary density that was built by bond switching is too open: its permeabilities are about 30 times too high, and their activation energies just miss their mark of 25%. A looser set of four barriers to diffusion, whose real films may differ from these cells, is off by 44%, and misses its mark of 35%. He's in amorphous ZrSiO₄ is within 1%, and water's is too low by under 10% in SiO₂ and by about a quarter in porous SiCOH, but H₂'s in hydrogenated carbon is six times too high. Against membranes that probably have pores or defects, with no mark, the activation energies of He and H₂ in SiC:H are six to eight times too high, and in the most methylated SiCOH, He's is about 20% too high and CO₂'s a third of the measured one. So a deposited film may pass a gas far more easily than these cells do.", "known_errors": "These are of the barrier to permeation in r²SCAN+rVV10, with percentages of the values' mean size. A case's cells scatter by 0.42 eV (37%) on average, as a standard deviation, so a median of five is itself rough. In cells of 22 films, nearly all of light elements, eight k-points or single points in a second code (our DFT code) each moved it by under 0.01 eV (under 1%) on average. Relaxing at the final settings moved it by 0.02 eV (1%), mostly through one cell that fell by a fifth. In the learned potential, eight copies of the cell with one molecule lowered it by 0.04 eV (3%) on average, and by up to 0.12 eV, in the 20 that converged. A harder search from another seed gave the same value, to 0.03 eV, in 24 of 28 cells, a lower one in two, a higher one in one, and no path in one. ", "film_alone": {"atoms_in_a_cell": {"Ge": 34, "S": 68}, "density_g_per_cm3": 2.72, "median_gap_at_Γ_eV": {"r²SCAN+rVV10": 1.5, "rev-vdW-DF2": 1.31, "PBE0-D3(BJ)": 2.79, "r²SCAN": 1.51}}, "definitions": "A cell's path is the lowest that was found on which the gas can go on without end, in any one direction, through the periodic film. A window is a narrow place between two voids, and a top is a maximum of the energy along a path. The barrier to permeation is the highest top's energy minus the free gas's, and is negative where the whole path lies below that. The barrier to diffusion is that top's energy minus the cell's lowest site's, for a gas that has come to equilibrium among the sites. The gas has to stay whole, with no new covalent bond, though it may bind to a metal's ion, and H₂O, NH₃, HF and H₂ to any cation. Nothing here includes pinholes, cracks, grain boundaries, pores wider than a cell or transport after a reaction, any of which can carry far more in a real film. The potential searched the windows, dropping any hop in which the gas reacts, and it alone shows that a path joins up. DFT converged those of its tops that could be the highest, and their rivals, and then relaxed to both sides of the highest. A ring is a loop of the film's bonds at that top. The gas is followed in straight lines from the top to the minima on both sides, and may cross the smallest ring well before or after the top, which counts only if that ring is still whole. A larger ring is also named if one was found around the gas at the top. A top's lowest vibration is taken for the one along the path, and is left out. The gas's vibrations are harmonic, with the film held. One whose force constant is negative or under 0.05 eV/Å² is listed as soft, and is raised to that wherever it's used. The film's strain energy is that of its atoms as they stand, with the gas taken away, minus the relaxed film's. Two of the film's atoms count as bonded up to 0.33 Å beyond their covalent radii's sum, but not a metal to a metal, Si or Ge, nor two cations that only share an edge. A bond is listed as broken or made only if their distance also changes by more than 0.5 Å.", "cells_with_a_value": 5, "doubts": ["Some of these results are doubtful; see the notes after them."], "median_barrier_to_permeation_eV": {"r²SCAN+rVV10": -0.03, "rev-vdW-DF2": 0.0, "PBE0-D3(BJ)": -0.08, "r²SCAN": 0.2}, "methods_with_dispersion_agree_on_that": {"on_the_sign": true, "spread_eV": 0.08}, "median_barrier_to_diffusion_eV": {"r²SCAN+rVV10": 1.08, "rev-vdW-DF2": 0.9, "PBE0-D3(BJ)": 1.17, "r²SCAN": 1.1}, "r²SCAN+rVV10's_medians_with_the_gas's_zero-point_energy_eV": {"permeation": 0.03, "diffusion": 1.07}, "rough_permeability": {"about": "By transition-state theory at each cell's highest top alone: (kT/h) × (q_top/q_gas) × exp(−E/kT) × L²/(3V) ÷ RT. E is the barrier to permeation with no zero-point energy, L the path's repeat and V the cell's volume. q_top is the partition function of the gas's vibrations there, less the lowest, and q_gas the free ideal gas's in a unit volume, both from the bottoms of their wells. Every method takes r²SCAN+rVV10's vibrations. For a dilute gas, the flux through a film is this times the difference in pressure, divided by the thickness. It leaves out other paths and tops, tunnelling, the film's own motion and any change in the film on heating. It's therefore uncertain by a power of ten at best, and by many where the barrier is high, the film is cold or the cells differ. At 25 °C the median cell's lowest site would be half full at about 1e-7 Pa, above which the gas isn't dilute and this may not hold.", "median_log10_of_mol_per_m_s_Pa": {"25 °C": {"r²SCAN+rVV10": -15.7, "rev-vdW-DF2": -15.6, "PBE0-D3(BJ)": -15.4, "r²SCAN": -19.6}, "200 °C": {"r²SCAN+rVV10": -15.7, "rev-vdW-DF2": -15.2, "PBE0-D3(BJ)": -15.5, "r²SCAN": -18.1}, "400 °C": {"r²SCAN+rVV10": -15.6, "rev-vdW-DF2": -15.0, "PBE0-D3(BJ)": -15.4, "r²SCAN": -17.3}}, "r²SCAN+rVV10's_in_each_cell": {"25 °C": [-15.0, -22.2, -17.2, -14.1, -15.7], "200 °C": [-14.8, -19.4, -16.3, -14.6, -15.7], "400 °C": [-14.6, -17.8, -15.8, -14.8, -15.6]}}, "by_cell": {"cell 1": {"search": "The potential tried 70 windows and relaxed 103 hops among 120 sites, in 73,011 force calls. The path repeats after 13.9 Å. DFT was run at 6 of its 12 tops, and at 10 of rival paths.", "highest_top": {"energy_above_the_free_gas_eV": {"r²SCAN+rVV10": -0.03, "rev-vdW-DF2": 0.0, "PBE0-D3(BJ)": -0.08, "r²SCAN": 0.2}, "r²SCAN+rVV10": {"it_is": "a converged saddle", "zero-point_energy_above_the_free_gas's_eV": 0.05, "gas's_wavenumbers_per_cm": [100, 160, 190, 230, 260, 1030, 1620, 1640, 3430, 3550, 3560], "gas's_bonds_Å": [1.019, 1.02, 1.021], "nearest_contacts_Å": "H···S 2.60, H···S 2.88, H···S 2.89, H···S 2.98, H···S 3.07, N···S 3.27", "gas's_Bader_charge": 0.01, "from_its_centre_to_the_untouched_film's_nearest_atom_Å": 2.67, "film's_largest_move_Å": "S 0.68", "film's_strain_energy_eV": 0.2, "film's_bonds_changed": "none", "gas's_atoms_from_its_centre_Å": "N 0.02 0.04 -0.05; H -0.88 -0.38 -0.25; H 0.65 -0.73 0.19; H -0.08 0.60 0.79", "film's_atoms_within_4_Å_of_that_centre": "S -1.36 2.47 -1.01; S 0.48 -2.67 1.91; S 2.07 1.67 -2.01; S -2.86 -1.11 1.71; Ge 0.02 2.15 -2.78; S 3.54 0.09 0.82; Ge -1.21 -1.77 3.04; S -2.00 -3.09 -0.80"}}, "barrier_to_diffusion_eV": {"r²SCAN+rVV10": 1.26, "rev-vdW-DF2": 1.13, "PBE0-D3(BJ)": 1.29, "r²SCAN": 1.24}, "the_step_across_that_top_in_r²SCAN+rVV10": {"gas's_move_Å": 3.7, "film's_largest_move_Å": 0.5, "smallest_ring_found_that_the_gas_passes_through": "our search found none, but can miss a large one", "top_above_the_minima_on_its_two_sides,_at_the_relaxations'_settings_eV": [0.42, 0.35]}}, "cell 2": {"search": "The potential tried 70 windows and relaxed 115 hops among 125 sites, in 84,025 force calls. The path repeats after 13.5 Å. DFT was run at 5 of its 6 tops, and at 11 of rival paths. It found a dip beside the highest, and so searched on beyond that.", "highest_top": {"energy_above_the_free_gas_eV": {"r²SCAN+rVV10": 0.39, "rev-vdW-DF2": 0.4, "PBE0-D3(BJ)": 0.42, "r²SCAN": 0.61}, "r²SCAN+rVV10": {"it_is": "a converged saddle", "zero-point_energy_above_the_free_gas's_eV": 0.05, "gas's_wavenumbers_per_cm": [90, 120, 210, 270, 310, 1020, 1620, 1630, 3430, 3550, 3570], "gas's_bonds_Å": [1.017, 1.018, 1.019], "nearest_contacts_Å": "H···S 2.24, H···S 2.51, H···S 2.89, H···Ge 2.95, H···S 2.97, H···S 3.11", "gas's_Bader_charge": -0.02, "from_its_centre_to_the_untouched_film's_nearest_atom_Å": 2.4, "film's_largest_move_Å": "S 0.74", "film's_strain_energy_eV": 0.43, "film's_bonds_changed": "none", "gas's_atoms_from_its_centre_Å": "N 0.06 0.02 -0.01; H -0.08 -0.26 0.96; H -0.63 0.75 -0.20; H -0.17 -0.79 -0.58", "film's_atoms_within_4_Å_of_that_centre": "S -0.35 1.76 2.42; S 2.14 -2.25 0.56; S -0.17 -2.38 -2.15; S 2.42 2.17 0.07; S -0.40 1.09 -3.05; S -3.14 -0.07 1.50; Ge -1.45 -0.85 -3.24; S 3.43 -0.18 -1.92"}}, "barrier_to_diffusion_eV": {"r²SCAN+rVV10": 2.35, "rev-vdW-DF2": 2.13, "PBE0-D3(BJ)": 2.46, "r²SCAN": 2.35}, "the_step_across_that_top_in_r²SCAN+rVV10": {"gas's_move_Å": 1.7, "film's_largest_move_Å": 0.5, "smallest_ring_found_that_the_gas_passes_through": "Ge₁₁S₁₁", "top_above_the_minima_on_its_two_sides,_at_the_relaxations'_settings_eV": [0.15, 0.57]}}, "cell 3": {"search": "The potential tried 70 windows and relaxed 124 hops among 121 sites, in 80,202 force calls. The path repeats after 15.0 Å. DFT was run at 9 of its 20 tops, and at 7 of rival paths.", "highest_top": {"energy_above_the_free_gas_eV": {"r²SCAN+rVV10": 0.07, "rev-vdW-DF2": 0.07, "PBE0-D3(BJ)": 0.09, "r²SCAN": 0.29}, "r²SCAN+rVV10": {"it_is": "a converged saddle", "zero-point_energy_above_the_free_gas's_eV": 0.07, "gas's_wavenumbers_per_cm": [130, 180, 210, 320, 370, 1010, 1610, 1630, 3430, 3550, 3580], "gas's_bonds_Å": [1.017, 1.019, 1.019], "nearest_contacts_Å": "H···S 2.41, H···S 2.62, N···S 2.73, H···S 2.85, H···Ge 3.08, H···S 3.17", "gas's_Bader_charge": 0.05, "from_its_centre_to_the_untouched_film's_nearest_atom_Å": 2.59, "film's_largest_move_Å": "S 0.76", "film's_strain_energy_eV": 0.26, "film's_bonds_changed": "none", "gas's_atoms_from_its_centre_Å": "N 0.02 -0.06 0.02; H -0.89 -0.21 -0.40; H -0.09 0.64 0.76; H 0.63 0.35 -0.68", "film's_atoms_within_4_Å_of_that_centre": "S 1.43 -2.36 0.43; S -0.53 2.89 -0.51; S 2.75 1.05 1.09; S -2.62 -1.79 -0.97; Ge 2.77 -1.10 1.68; Ge -0.43 2.26 -2.86; S 2.24 -0.54 -3.27"}}, "barrier_to_diffusion_eV": {"r²SCAN+rVV10": 1.02, "rev-vdW-DF2": 0.89, "PBE0-D3(BJ)": 1.1, "r²SCAN": 1.0}, "the_step_across_that_top_in_r²SCAN+rVV10": {"gas's_move_Å": 3.0, "film's_largest_move_Å": 0.5, "smallest_ring_found_that_the_gas_passes_through": "our search found none, but can miss a large one", "top_above_the_minima_on_its_two_sides,_at_the_relaxations'_settings_eV": [0.61, 0.08]}}, "cell 4": {"search": "The potential tried 72 windows and relaxed 99 hops among 121 sites, in 72,781 force calls. The path repeats after 19.6 Å. DFT was run at 7 of its 15 tops, and at 9 of rival paths.", "highest_top": {"energy_above_the_free_gas_eV": {"r²SCAN+rVV10": -0.18, "rev-vdW-DF2": -0.17, "PBE0-D3(BJ)": -0.14, "r²SCAN": 0.06}, "r²SCAN+rVV10": {"it_is": "the highest of a few structures that were relaxed across the path, as no saddle converged near the proposed one", "zero-point_energy_above_the_free_gas's_eV": 0.12, "gas's_wavenumbers_per_cm": [140, 260, 320, 670, 730, 1240, 1580, 1600, 3340, 3470, 3510], "gas's_bonds_Å": [1.023, 1.023, 1.025], "nearest_contacts_Å": "N···Ge 2.17, H···S 2.35, H···S 2.63, H···S 2.90, H···S 2.92, H···Ge 3.12", "gas's_Bader_charge": 0.13, "from_its_centre_to_the_untouched_film's_nearest_atom_Å": 2.21, "film's_largest_move_Å": "S 0.89", "film's_strain_energy_eV": 0.94, "film's_bonds_changed": "none", "gas's_atoms_from_its_centre_Å": "N 0.00 0.00 -0.06; H -0.59 0.77 0.26; H -0.36 -0.85 0.38; H 0.96 0.15 0.25", "film's_atoms_within_4_Å_of_that_centre": "Ge -0.15 -0.29 -2.21; S -2.34 0.27 -1.63; S 1.78 -1.64 -1.89; S 2.93 1.39 -0.11; S 0.55 1.75 -2.80; S -0.63 -0.61 3.27; Ge 3.35 -0.13 -1.74"}}, "barrier_to_diffusion_eV": {"r²SCAN+rVV10": 1.08, "rev-vdW-DF2": 0.9, "PBE0-D3(BJ)": 1.17, "r²SCAN": 1.1}, "the_step_across_that_top_in_r²SCAN+rVV10": {"gas's_move_Å": 4.7, "film's_largest_move_Å": 1.1, "smallest_ring_found_that_the_gas_passes_through": "Ge₉S₉", "top_above_the_minima_on_its_two_sides,_at_the_relaxations'_settings_eV": [0.05, 0.37]}}, "cell 5": {"search": "The potential tried 73 windows and relaxed 97 hops among 103 sites, in 63,656 force calls. The path repeats after 14.7 Å. DFT was run at 4 of its 8 tops, and at 12 of rival paths.", "highest_top": {"energy_above_the_free_gas_eV": {"r²SCAN+rVV10": -0.06, "rev-vdW-DF2": -0.13, "PBE0-D3(BJ)": -0.08, "r²SCAN": 0.17}, "r²SCAN+rVV10": {"it_is": "a converged saddle", "zero-point_energy_above_the_free_gas's_eV": 0.09, "gas's_wavenumbers_per_cm": [160, 180, 300, 590, 640, 1220, 1600, 1620, 3270, 3360, 3520], "gas's_bonds_Å": [1.021, 1.027, 1.029], "nearest_contacts_Å": "N···Ge 2.23, H···S 2.33, H···S 2.35, H···S 2.93, H···S 3.21, H···Ge 3.43", "gas's_Bader_charge": 0.1, "from_its_centre_to_the_untouched_film's_nearest_atom_Å": 2.23, "film's_largest_move_Å": "S 0.77", "film's_strain_energy_eV": 0.94, "film's_bonds_changed": "none", "gas's_atoms_from_its_centre_Å": "N 0.04 0.03 0.05; H 0.36 -0.91 -0.22; H -0.95 -0.06 0.33; H 0.08 0.62 -0.78", "film's_atoms_within_4_Å_of_that_centre": "Ge 1.26 1.06 1.61; S 2.83 1.56 -0.40; S 0.68 -3.22 -0.24; S -3.20 -0.50 0.84; S 2.43 -1.06 2.22"}}, "barrier_to_diffusion_eV": {"r²SCAN+rVV10": 1.04, "rev-vdW-DF2": 0.85, "PBE0-D3(BJ)": 1.03, "r²SCAN": 1.07}, "the_step_across_that_top_in_r²SCAN+rVV10": {"gas's_move_Å": 2.7, "film's_largest_move_Å": 1.3, "smallest_ring_found_that_the_gas_passes_through": "our search found none, but can miss a large one", "top_above_the_minima_on_its_two_sides,_at_the_relaxations'_settings_eV": [0.3, 0.49]}}}, "notes_on_the_results": {"doubts": ["In cell 1, r²SCAN+rVV10 confirmed no saddle at 2 of the path's tops, and slid well aside and below the proposal there, so the value may be too low.", "The search in cell 1 stopped at its limit, so a lower path is more likely to have been missed there.", "In r²SCAN+rVV10 the gas stops in a dip beside cell 2's highest top, and the top beyond that dip wasn't found, so the value is only a lower bound for that path.", "The search in cell 2 stopped at its limit, so a lower path is more likely to have been missed there.", "In cell 3, r²SCAN+rVV10 confirmed no saddle at 1 of the path's tops, and slid well aside and below the proposal there, so the value may be too low.", "The search in cell 3 stopped at its limit, so a lower path is more likely to have been missed there.", "The search in cell 4 stopped at its limit, so a lower path is more likely to have been missed there.", "The search in cell 5 stopped at its limit, so a lower path is more likely to have been missed there."]}, "run_times": ["r²SCAN+rVV10 relaxation and vibrations of the free gas, in VASP (4 atoms): 650 s on 16 vCPUs (Intel Xeon).", "single points in r²SCAN+rVV10, then rev-vdW-DF2, then r²SCAN, then PBE0-D3(BJ), in VASP, 16 runs (4 to 106 atoms): 165 to 8,152 s each on 16 vCPUs (AMD EPYC, Intel Xeon).", "r²SCAN+rVV10 relaxation of the film alone, in VASP, 15 runs (102 atoms): 590 to 3,218 s each on 16 vCPUs (AMD EPYC, Intel Xeon).", "the search for sites and paths with the learned potential PET-MAD-S 1.6, 5 runs (106 atoms): 6,710 to 12,014 s each on 16 vCPUs (AMD EPYC).", "r²SCAN+rVV10 relaxation of the gas at a site, in VASP, 13 runs (106 atoms): 594 to 5,878 s each on 16 vCPUs (AMD EPYC, Intel Xeon).", "r²SCAN+rVV10 search for the saddle at a top, in VASP, 81 runs (106 atoms): 814 to 26,985 s each on 16 vCPUs (AMD EPYC, Intel Xeon).", "r²SCAN+rVV10 relaxations from both sides of the highest top, in VASP, 5 runs (106 atoms): 3,318 to 7,575 s each on 16 vCPUs (AMD EPYC, Intel Xeon).", "single points in r²SCAN+rVV10, in VASP, 10 runs (102 atoms): 686 to 1,632 s each on 16 vCPUs (AMD EPYC, Intel Xeon).", "r²SCAN+rVV10 vibrations of the gas in the held film, in VASP, 10 runs (106 atoms): 3,433 to 6,245 s each on 16 vCPUs (AMD EPYC, Intel Xeon)."]}